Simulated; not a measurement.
{"formula": "BaRuZn2In", "space_group": "P4/mmm", "property": "electric field gradients and quadrupole couplings", "method": {"name": "r²SCAN", "program": "dft", "known_error": "In our tests on 74 crystals, 83 quadrupole couplings of various elements lay typically 10% from the measured ones, and within 25% four times in five, though small ones can be far off."}, "notes": ["The gradients are for atoms at rest. Vzz is the tensor's principal value of largest size. A coupling is the size of eQVzz/h, for the isotope's tabulated quadrupole moment Q (Stone, IAEA, INDC(NDS)-0833, 2021).", "Spin–orbit coupling is left out, which can move the gradients at and beside In. In our tests it moved some heavy elements' by next to nothing, and Bi's in Bi₂Se₃ by over half."], "caution": "Some of these results are doubtful; see the notes after them.", "structure": {"cell": {"a": 4.946, "c": 5.081}, "sites": [["Ba", "1a", 0, 0, 0], ["Ru", "1d", 0.5, 0.5, 0.5], ["Zn", "2e", 0, 0.5, 0.5], ["In", "1c", 0.5, 0.5, 0]], "relaxed_in": "r²SCAN", "starting_structure": "a calculated one from the Alexandria database"}, "values": {"sites": {"Ba": {"Vzz_1e21_V_per_m2": -0.9, "asymmetry": 0.0, "isotope": "137Ba", "quadrupole_coupling_size_MHz": 5.14, "highest_NQR_line_MHz": 2.57}, "Ru": {"Vzz_1e21_V_per_m2": null}, "Zn": {"Vzz_1e21_V_per_m2": -10.8, "asymmetry": 0.02, "isotope": "67Zn", "quadrupole_coupling_size_MHz": 31.8, "highest_NQR_line_MHz": 9.54}, "In": {"Vzz_1e21_V_per_m2": -31.4, "asymmetry": 0.0, "Vzz_axis": "along c (towards a neighbouring Ru)", "isotope": "115In", "quadrupole_coupling_size_MHz": 586, "highest_NQR_line_MHz": 97.7}}}, "ground_state": {"method": "r²SCAN", "program": "dft", "energy_above_hull_meV_per_atom": 88, "magnetic_order": "none"}, "notes_on_the_results": {"notes": ["In 10²¹ V/m², Vzz comes out as +0.8 (asymmetry 0.00) at Ru. That isn't given as a value, since it changes much with the k-points.", "By Löwdin's projections, In's p orbital along the axis of Vzz holds 0.95 electrons, and the two across it 0.71 each on average. These counts move charge from anions to cations, so they compare only between sites with like neighbours, and to about 0.03 electron. In our tests such counts followed large changes of a gradient, but not always those of about 10%.", "At Ba and Zn, a coarser mesh of k-points may change the gradient by up to a quarter, or by 0.04 × 10²¹ V/m² where it is small."]}, "run_times": {"this_property": ["r²SCAN single point with electric field gradients, 2 runs (5 atoms): 20 s (1,458 k-points) and 38 s (3,136 k-points) on 4 vCPUs (AMD EPYC).", "r²SCAN single point (5 atoms, 686 k-points): 16 s on 4 vCPUs (AMD EPYC).", "Together these used 4.9 vCPU-minutes."]}}